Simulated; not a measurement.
{"formula": "Ba2Pb3O8", "space_group": "C2/m", "property": "band gap", "method": {"name": "HSE06, without phonons or spin–orbit coupling, but for the values that name the coupling", "program": "dft", "known_error": "In our tests on 150 semiconductors to which it gave 1 to 4 eV, HSE06 missed the measured gap by 0.3 eV on average, and was up to about 1 eV too narrow in ionic ones."}, "notes": ["HSE06's band edges were sought on its k-mesh, at points where the ground state's bands lie at or near their edges, and where its own levels pointed to a narrower gap. So a place that symmetry doesn't fix is usually taken from those bands, and is only rough.", "The change that spin–orbit coupling makes to the gap is from HSE06 made self-consistent with it.", "Coordinates of k are in the reciprocal axes of the conventional cell."], "structure": {"cell": {"a": 12.706, "b": 6.807, "c": 5.705, "beta": 110.6}, "sites": [["Ba", "4i", 0.2824, 0, 0.8349], ["Pb", "2a", 0, 0, 0], ["Pb", "4h", 0, 0.2601, 0.5], ["O", "4i", 0.0961, 0, 0.408], ["O", "4i", 0.3917, 0, 0.5236], ["O", "8j", 0.1002, 0.2168, 0.8908]], "relaxed_in": "r²SCAN", "starting_structure": "a calculated one from the Alexandria database"}, "values": {"band_gap_eV": 2.46, "gap_type": "indirect", "valence_top_at": "near k = (0, 0.5, 0)", "conduction_bottom_at": "Γ", "least_direct_gap_eV": 2.72, "least_direct_gap_at": "Γ", "band_gap_with_spin_orbit_eV": 2.48, "least_direct_gap_with_spin_orbit_eV": 2.72}, "ground_state": {"method": "r²SCAN", "program": "dft", "energy_above_hull_meV_per_atom": 2, "band_gap_eV": 1.56, "band_gap_with_spin_orbit_eV": 1.58, "magnetic_order": "none"}, "run_times": {"this_property": ["HSE06 single point with band energies, 2 runs (13 atoms): 8 s (24 k-points, bands at 1 k-point) and 16 s (48 k-points, bands at 4 k-points) on 16 vCPUs (AMD EPYC).", "HSE06+SOC single point with band energies (13 atoms, 24 k-points, bands at 1 k-point): 61 s on 16 vCPUs (AMD EPYC).", "Together these used 23 vCPU-minutes."]}}